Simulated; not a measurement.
{"formula": "Zr2VN2", "space_group": "C2/m", "property": "optical response and colour of a metal", "method": {"name": "r²SCAN", "program": "dft", "known_error": "In our tests on 21 metals, its reflectance near 633 nm missed the measured one by 4 percentage points in the median, but by 19 to 28 in copper, TiN and AuAl₂, and in an earlier test by 38 in VN."}, "notes": ["The spectrum is that of independent particles, without local fields or spin–orbit coupling. The free electrons' damping isn't calculated, but taken as 0.1 eV. The transitions between bands are smeared by 0.1 eV, and their lifetimes, which would smooth peaks and dips, are left out.", "A reflectance is a flat surface's at normal incidence, and the colour is that of its mirror reflection in daylight. They and ε are means over polarisations. The film is free-standing and has that mean ε, and the sunlight is AM1.5G. The sphere is far smaller than the wavelength, and a value for a range is a mean over photon energy.", "The lowest plasmon is taken as the first energy at which ε₁ rises through zero with an ε₂ under 2, or under 5 if that zero is sharp. The strongest peak of energy loss can lie far higher. Over 8 eV ε₁ often grazes zero, so the plasmon can be many eV wide, and another zero could have counted. Its energy hasn't been tested against measurement."], "structure": {"cell": {"a": 10.047, "b": 4.643, "c": 6.149, "beta": 115.75}, "sites": [["Zr", "4i", 0.0246, 0, 0.2732], ["Zr", "4i", 0.3222, 0, 0.8911], ["V", "4i", 0.3614, 0, 0.3939], ["N", "4i", 0.1724, 0, 0.0898], ["N", "4i", 0.4923, 0, 0.7432]], "relaxed_in": "r²SCAN", "starting_structure": "a calculated one from the Alexandria database"}, "values": {"unscreened_plasma_energy_of_free_electrons_eV": 3.48, "least_unscreened_plasma_energy_over_polarisations_eV": 2.25, "polarisation_of_plasmon_and_onset": "in the direction in which the crystal conducts best", "lowest_plasmon_eV": 15.54, "interband_onset_eV": null, "reflectance_percent": {"450 nm": 51, "550 nm": 51, "633 nm": 50, "650 nm": 50}, "permittivity_at_633_nm": {"ε1": 3.4, "ε2": 19}, "interband_ε2": {"0.5 eV": 43, "0.75 eV": 38, "1 eV": 38, "1.25 eV": 29, "1.5 eV": 21, "2 eV": 19, "3 eV": 14, "5 eV": 6.7}, "colour_CIELAB": {"L*": 76, "a*": 0, "b*": 0, "C*": 0}, "sunlight_absorbed_by_an_opaque_piece_percent": 45, "daylight_through_a_10_nm_film_percent": 24, "width_of_hyperbolic_range_eV": 0.0, "absorption_of_a_small_sphere_in_water_um2_per_um3": {"400 to 700 nm": 15, "700 to 1350 nm": 5.6}, "mean_interband_ε2_from_800_to_2500_nm": 34}, "ground_state": {"method": "r²SCAN", "program": "dft", "energy_above_hull_meV_per_atom": 38, "magnetic_order": "none"}, "notes_on_the_results": {"notes": ["The free electrons' plasma energy is 3.48 eV (4.3 at 29° from a, 3.6 at 54° from c and 2.2 along b). The plasmon is given for light polarised in the direction in which the crystal conducts best. That polarisation's ε₁ first rises through zero at 1.64 eV, but with an ε₂ of 18 that is too damped to count as a plasmon. The lowest zero that is sharp, or has little loss, is the plasmon at 15.54 eV.", "For light polarised in the direction in which the crystal conducts best, the ε₂ of the transitions between bands is already over 1 at 0.3 eV, the lowest energy that is looked at, so no onset is given. A clear window, in which it stays under 1 just above the plasmon, is looked for only where the plasmon lies under 5 eV.", "At 633 nm, depending on the polarisation, the reflectance runs from 46 to 54%, a contrast of 7 points by the unrounded values.", "The absorption of a small sphere of it in water has no strong, clear peak between 0.5 and 5 eV, but rises to 57 μm² per μm³ by 5 eV. The sphere's plasmon needs ε₁ near −3.5 and a small ε₂.", "From 3.93 eV to 6.39 eV, ε₁ is negative for one polarisation and positive for another, and that is the widest of several such stretches. But to count as hyperbolic it has to be larger in size than ε₂ in both, and no such range is 0.05 eV wide. Within that stretch it comes nearest at 5.32 eV, where ε is −1.4 + 7.1i along b and 2.1 + 5.1i at 22° from a."]}, "run_times": {"this_property": ["r²SCAN single point with independent-particle optics (10 atoms, 480 k-points, 120 bands, k·p interpolation between the k-points): 33 s on 16 vCPUs (AMD EPYC)."]}}